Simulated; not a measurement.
{"formula": "Ba2AgAu6Ga", "space_group": "R-3m", "property": "Bader charges", "method": {"name": "r²SCAN, with Bader's analysis of the density", "program": "our DFT code", "known_error": "In our tests on over 100 crystals, our DFT code's and VASP's mean charges of an element differed by 0.01 e in the median, and by about 0.3 e at most, in perchlorates, where our DFT code's match a calculation with all the electrons."}, "notes": ["A Bader charge is not an oxidation state: in a salt it's usually smaller, and in an alloy it also counts how the atoms share the space.", "Our own script averages the atoms' charges, and gives any maximum of the density on a bond between two like atoms of a non-metal or metalloid to those atoms.", "Electrons between the atoms, as in an electride, count as an atom's unless the density has a maximum there.", "The values leave out spin–orbit coupling."], "values": {"mean_charges_e": {"Ba": 1.42, "Ag": 0.02, "Au": -0.59, "Ga": 0.71}, "mean_basin_volumes_Å3": {"Ba": 29.2, "Ag": 20.6, "Au": 26.9, "Ga": 12.9}}, "structure": {"cell": {"a": 6.843, "c": 18.753}, "sites": [["Ba", "6c", 0, 0, 0.2791], ["Ag", "3a", 0, 0, 0], ["Au", "18h", 0.1391, 0.8609, 0.1145], ["Ga", "3b", 0, 0, 0.5]], "relaxed_in": "r²SCAN", "starting_structure": "a calculated one from the Alexandria database"}, "ground_state": {"method": "r²SCAN", "program": "our DFT code", "energy_above_hull_meV_per_atom": 74, "magnetic_order": "none"}, "notes_on_the_results": {"notes": ["The remaining notes are on the crystal's structure and ground state.", "The crystal's relaxation began in space group C2/m with 10 atoms in the primitive cell, and ended within 0.03 Å of the higher symmetry of space group R-3m."]}, "run_times": {"this_property": ["Our DFT code, r²SCAN single point with Bader charges (10 atoms, 336 k-points): 17 s on 16 vCPUs (AMD EPYC)."]}}